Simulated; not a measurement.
{"formula": "ZnNi4O5", "space_group": "Immm", "property": "band gap", "method": {"name": "HSE06, without phonons or spin–orbit coupling", "program": "dft", "known_error": "In our tests on 44 magnetic insulators of 3d metals, HSE06 missed the measured gap, mostly an edge of absorption, by 0.7 eV on average, and was usually too wide."}, "notes": ["Whether the gap is direct is judged in the zone of the magnetic cell, which is twice as large as the crystal's primitive cell and folds its bands.", "Excitations within a partly filled d shell can absorb light far below this gap.", "The remaining notes are on the crystal's structure and ground state.", "r²SCAN+U can choose the wrong magnetic order, or give one to a crystal that really has none."], "values": {"band_gap_eV": 3.85, "gap_type": "direct", "least_direct_gap_eV": 3.85, "sizes_of_the_largest_moments_within_atomic_spheres_μB": {"Ni": 1.69}}, "structure": {"cell": {"a": 2.974, "b": 4.195, "c": 14.848}, "sites": [["Zn", "2a", 0, 0, 0], ["Ni", "4i", 0, 0, 0.2008], ["Ni", "4i", 0, 0, 0.3994], ["O", "2d", 0.5, 0, 0.5], ["O", "4j", 0.5, 0, 0.102], ["O", "4j", 0.5, 0, 0.3003]], "relaxed_in": "r²SCAN+U (U = 2.4 eV on Ni)", "starting_structure": "a calculated one from the Materials Project"}, "ground_state": {"method": "r²SCAN+U", "program": "dft", "energy_above_hull_meV_per_atom": 24, "band_gap_eV": 2.81, "magnetic_order": "antiferromagnetic"}, "run_times": {"this_property": ["HSE06 single point with band energies (20 atoms, 60 k-points, bands at 4 k-points, spin-polarised): 72 s on 16 vCPUs (AMD EPYC)."]}}